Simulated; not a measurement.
{"formula": "Pb2ZrTiO6", "space_group": "P4mm", "property": "a calculation that gave no result", "of": {"calculation": "band gap's change with temperature"}, "method": {"name": "the non-adiabatic theory of Allen, Heine and Cardona, with r²SCAN's electrons and harmonic phonons from displaced atoms in a supercell", "program": "VASP 6.6.1, and our DFT code for the ground state and the response to a field"}, "notes": ["The remaining notes are on the crystal's structure and ground state.", "The gap in r²SCAN is typically 20 to 30% too narrow, by our tests."], "structure": {"cell": {"a": 3.999, "c": 8.565}, "sites": [["Pb", "1a", 0, 0, 0], ["Pb", "1a", 0, 0, 0.4698], ["Zr", "1b", 0.5, 0.5, 0.711], ["Ti", "1b", 0.5, 0.5, 0.2056], ["O", "1b", 0.5, 0.5, 0.4109], ["O", "1b", 0.5, 0.5, 0.9393], ["O", "2c", 0.5, 0, 0.1733], ["O", "2c", 0.5, 0, 0.6519]], "relaxed_in": "r²SCAN", "starting_structure": "a calculated one from the Materials Project"}, "ground_state": {"method": "r²SCAN", "program": "our DFT code", "energy_above_hull_meV_per_atom": 37, "magnetic_order": "none"}, "notes_on_the_results": {"notes": ["In r²SCAN it has an imaginary phonon, of 3i meV, away from Γ, so there are no harmonic vibrations to average over. So soft a mode depends on the functional and the meshes, and needn't mean that the crystal distorts. That phonon's wave vector is (0.5, 0.5, 0), in the reciprocal axes of the cell that is given.", "The remaining notes are on the crystal's structure and ground state.", "Another structure of this formula, one from the Materials Project in space group P4mm too but with its atoms arranged differently, lies 16 meV per atom below the crystal."]}, "run_times": {"this_calculation": ["Our DFT code, r²SCAN single point (10 atoms, 100 k-points): 7 s on 4 vCPUs (AMD EPYC).", "Our DFT code, r²SCAN DFPT permittivity and Born charges with their ground state (10 atoms, 100 k-points, further k-points of its own for the field's response): 22 s on 4 vCPUs (AMD EPYC).", "The learned potential PET-OMAD, relaxation, and quasi-harmonic phonons in supercells (10-atom unit cell): 1.9 min on 4 vCPUs (AMD EPYC).", "The learned potential PET-MAD, relaxation, and quasi-harmonic phonons in supercells (10-atom unit cell): 2.8 min on 4 vCPUs (AMD EPYC)."]}}